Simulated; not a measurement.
{"formula": "Sr4N2HBr", "space_group": "R-3m", "property": "relaxed structure and formation energy", "method": {"name": "r²SCAN", "program": "dft", "known_error": "On compounds other than oxides and halides in our tests, it missed measured formation enthalpies by 0.06 eV per atom and volumes by 1.6% on average. Its competing phases and elements may have used any of our builds. Put on one zero, their energies agreed within 0.13 meV per atom in nine of ten, but about one magnetic run in fifty ended in another state."}, "notes": ["A learned potential took the relaxation's first steps, and DFT finished it. No distortion of lower symmetry was looked for, except any that an order of spins or orbitals brings, so the crystal may be unstable against one.", "The hull is built from a list of measured and predicted phases of these elements, in the same method. Most of those were relaxed by a learned potential and then loosely by DFT, which in a few left the potential's cell as it was.", "A label such as Sr1 counts that element's sites, in the structure's order.", "Our list of phases has no other structure of this formula, so none was compared.", "The gap in r²SCAN is typically 20 to 30% too narrow, by our tests."], "values": {"formation_energy_eV_per_atom": -1.138, "energy_above_hull_meV_per_atom": 4, "cohesive_energy_eV_per_atom": 3.69, "band_gap_eV": 2.27, "gap_is_direct": true, "least_direct_gap_eV": 2.27, "density_g_per_cm3": 4.31, "volume_Å3_per_atom": 22.14, "magnetic_order": "none", "dimensions_of_bonding": 3, "is_polar": false, "nearest_neighbours_Å": {"Sr–N": 2.61, "Sr–H": 2.86, "Sr–Br": 3.25}, "neighbours": {"Sr1": "3 N at 2.61 Å and 3 Br at 3.25 Å [SrN₃Br₃ octahedron, angles 73 to 96°]", "Sr2": "3 N at 2.61 Å and 3 H at 2.86 Å [SrN₃H₃ octahedron, uneven bonds, angles 85 to 96°]", "N": "6 Sr at 2.61 Å", "H": "6 Sr at 2.86 Å", "Br": "6 Sr at 3.25 Å"}, "shortest_distances_of_other_pairs_Å": {"Sr–Sr": 3.5}, "lowest_mixture_of_other_formulas": [{"formula": "Sr2NBr", "space_group": "R-3m", "share_of_atoms": 0.5, "formation_energy_eV_per_atom": -1.519, "structure_is_from": "the Materials Project"}, {"formula": "Sr2NH", "space_group": "R-3m", "share_of_atoms": 0.5, "formation_energy_eV_per_atom": -0.766, "structure_is_from": "the Materials Project"}], "energy_above_that_mixture_meV_per_atom": 4}, "structure": {"cell": {"a": 3.873, "c": 40.898}, "sites": [["Sr", "6c", 0, 0, 0.1091], ["Sr", "6c", 0, 0, 0.3768], ["N", "6c", 0, 0, 0.257], ["H", "3a", 0, 0, 0], ["Br", "3b", 0, 0, 0.5]], "relaxed_in": "r²SCAN", "before_relaxation": {"source": "a calculated one, made by putting other elements into a structure from the Materials Project or the Crystallography Open Database and relaxing it with the learned potential PET-OMat", "space_group": "R-3m", "cell": {"a": 3.898, "c": 41.199}, "sites": [["Sr", "6c", 0, 0, 0.109], ["Sr", "6c", 0, 0, 0.3768], ["N", "6c", 0, 0, 0.257], ["H", "3a", 0, 0, 0], ["Br", "3b", 0, 0, 0.5]]}}, "notes_on_the_results": {"notes": ["Through its 3 N and 3 Br, Sr1 shares edges with 12 Sr, and corners with 6 Sr (Sr–N/Br–Sr 180°). Through its 3 N and 3 H, Sr2 shares edges with 12 Sr, and corners with 6 Sr (Sr–N/H–Sr 180°).", "The formation energy is relative to fcc Sr (ferromagnetic in r²SCAN, unlike the real metal; the moments lower that metal by about 8 meV per Sr atom), N₂ molecules, H₂ molecules and solid Br₂.", "No moments survive from a start with parallel spins.", "The band gap is direct, at the zone-boundary point k = (0.5, 0, 0.5). Here k is in the reciprocal axes of the conventional cell."]}, "run_times": {"relaxation_and_ground_state": ["r²SCAN single point (8 atoms, 64 k-points, spin-polarised): 6 s on 4 vCPUs (Intel Xeon).", "r²SCAN relaxation (8 atoms, 64 k-points, 6 steps): 7 s on 4 vCPUs (Intel Xeon).", "r²SCAN relaxation (8 atoms, 256 k-points, 4 steps): 9 s on 16 vCPUs (Intel Xeon).", "r²SCAN single point with band energies, 2 runs (8 atoms, 64 k-points): 7 s (bands at 20 k-points) and 12 s (bands at 52 k-points) on 4 vCPUs (Intel Xeon).", "Together these used 4.5 vCPU-minutes."]}}